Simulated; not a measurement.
{"material": "amorphous SiO₂/largely crystalline HfO₂ with an oxide layer of 75% Ta and 25% Zr", "family": "dipole layers between amorphous silica and largely crystalline hafnia", "design": {"dopant": "Zr", "codopant": "Ta", "share": 75}, "added_cations_1e14_per_cm2": {"Ta": 5.44, "Zr": 1.81}, "method": "Learned potentials made this structure. NEP89 quenched the two films, and PET-MAD relaxed them, and then, with every mass set to 25 u, melted the middle of the stack at 5000 K, held it at 3200 K for 4.5 ps, cooled it to 1400 K in 9 ps and then to 100 K, and relaxed it. r²SCAN at 500 eV (PAW, Γ point, dipole correction) then relaxed it for up to 12 steps, towards 0.12 eV/Å. Atoms tagged 0 stayed where the potentials put them, and those tagged 2 moved as one body. The undoped stacks' and crystalline oxides' values were calculated beforehand in the DFT code, with the same PAW files. A threshold shift is the vacuum step of a blank, which is the same stack with a layer of HfO₂, less this stack's.", "check_against_measurements": "This method missed its check: for six elements, differences between mean shifts were 0.32 V off, where 0.25 was allowed and predicting no change gives 0.44. That supports a large change's direction, and not its size. The other quantities are unchecked. No measured shift was compared for Zr.", "limits": "There is no silicon channel, gate metal or fixed charge, and the layer was put at the interface by hand. The potentials have no explicit long-range electrostatics. PET-MAD's energies favour large dipoles more than r²SCAN's do, so it probably exaggerates differences between layers. The slab's free faces can set its gap. The melt's height is fixed by an assumed volume for each oxide, which the added thickness mostly repeats.", "note": "This is one small glass. Its step scatters from glass to glass by 0.6 to 1.2 V, depending on the layer, so only the mean of many is a prediction. A state's shares are as the DFT code divides it among the atoms, and another division would give other shares.", "zero_of_the_shifts": "The blank only adds HfO₂ to HfO₂, which should shift nothing, yet its vacuum step lies 0.26 ± 0.05 V from that of the stack with no layer, for an unknown cause. So the zero of these shifts is unsure by about that much, and those from the blank were mostly more negative than the measured ones. This layer's mean shift is negative from the blank and positive from the stack with no layer, so the calculation doesn't show which way it moves a threshold.", "threshold_shift_of_all_cells_V": {"mean": -0.092, "standard_error": 0.071, "cells": 126, "mean_from_the_stack_with_no_layer": 0.18}, "r2SCAN": {"vacuum_step_hafnia_less_silica_eV": -0.697, "slab_gap_eV": 3.685, "highest_filled_state_shares": {"O": 0.94, "Si": 0.0, "Hf": 0.05, "Ta": 0.01, "Zr": 0.0}, "lowest_empty_state_shares": {"O": 0.38, "Si": 0.0, "Hf": 0.1, "Ta": 0.43, "Zr": 0.09}, "threshold_shift_V": -1.125, "largest_force_left_eV_per_angstrom": 0.09, "dopants": {"Ta": {"effective_coordination_number": 5.17, "oxygen_bond_angstrom": 1.954, "share_of_its_oxygens_on_Si": 0.07, "share_of_its_oxygens_on_Hf": 0.72}, "Zr": {"effective_coordination_number": 5.04, "oxygen_bond_angstrom": 2.081, "share_of_its_oxygens_on_Si": 0.27, "share_of_its_oxygens_on_Hf": 0.55}}, "Si_O_Si_bridges": 44, "oxygens_on_one_Si": 8, "O_O_bonds": 0}, "structure_from_the_learned_potentials": {"cell_angstrom": [10.5, 10.5, 29.0], "elements": "O O Si O O O O O O Si Si Si Si O O Si O Si O O O Si Si O O Si O O Si O O O O Si O Si Si O O Si O O O O O O O O Si O O O Si O O O O Si Si Si Si O Si Si O O O O O Si O O Hf O O Hf O Hf Hf O O O Hf Hf O O Hf O Hf O Hf O O O Hf O Hf O O O O O Hf O O O O O O O O O O O O O O O O Hf O O Hf Hf O O O Hf O O Hf Hf O O O Hf O O Hf Hf O Hf Hf Hf O O Ta Ta O O Ta O O O Zr O O O O Ta O O O O O O Zr O O Ta Ta", "tags": "110010010100100011101110111010101001111001101001011001010110000100111010212121212121211122222212111112212222111211112111111211222211222212212122111111111111111111111111111", "positions_angstrom": [[0.767, 2.749, 12.566], [4.582, 8.555, 9.609], [0.344, 5.976, 5.945], [9.718, 9.804, 5.134], [5.344, 1.055, 11.562], [4.152, 6.838, 7.632], [7.251, 0.693, 5.018], [8.77, 3.801, 11.537], [0.529, 8.757, 7.252], [6.643, 0.251, 11.036], [0.458, 9.596, 8.624], [3.5, 6.407, 6.205], [5.482, 5.559, 11.691], [6.832, 5.11, 6.495], [0.654, 3.058, 7.677], [5.507, 4.121, 6.363], [6.857, 10.476, 9.465], [10.054, 7.971, 11.07], [7.449, 5.23, 8.821], [6.113, 8.684, 7.638], [1.691, 2.279, 10.123], [6.189, 4.138, 9.12], [8.664, 5.442, 11.776], [4.323, 5.068, 5.748], [1.166, 8.027, 11.451], [2.016, 9.384, 11.079], [4.581, 4.971, 12.883], [5.189, 3.599, 7.871], [0.551, 2.091, 8.981], [5.562, 2.706, 5.491], [7.087, 5.699, 11.935], [8.28, 10.356, 7.221], [7.27, 10.477, 14.337], [6.818, 10.139, 7.904], [4.544, 0.043, 5.102], [1.785, 1.844, 11.727], [4.588, 1.369, 12.975], [6.274, 9.25, 11.61], [9.87, 8.94, 9.724], [5.759, 1.071, 5.655], [3.595, 9.379, 7.252], [4.886, 7.054, 11.656], [7.0, 2.876, 9.744], [9.48, 6.137, 6.875], [3.232, 2.068, 12.434], [8.721, 3.647, 7.225], [3.735, 7.748, 5.243], [1.874, 9.419, 9.466], [0.486, 8.895, 5.618], [9.598, 2.235, 9.666], [9.43, 6.466, 10.746], [1.92, 6.02, 6.423], [4.563, 8.34, 8.056], [7.936, 1.17, 11.428], [1.916, 9.595, 5.173], [5.267, 4.793, 10.275], [0.292, 7.362, 5.049], [4.856, 8.56, 11.178], [4.078, 9.336, 14.927], [8.717, 0.44, 5.75], [3.476, 9.358, 5.624], [0.119, 4.393, 5.466], [10.071, 3.192, 6.46], [8.331, 2.519, 10.594], [9.642, 1.796, 5.748], [0.574, 0.648, 8.248], [3.51, 9.304, 11.677], [1.399, 0.247, 11.732], [4.186, 0.153, 13.986], [8.234, 5.179, 7.362], [9.464, 8.332, 12.537], [5.866, 0.78, 7.251], [6.441, 5.924, 22.456], [6.754, 10.24, 18.244], [4.692, 7.038, 22.164], [1.283, 4.557, 19.823], [6.44, 4.551, 23.928], [2.74, 1.902, 18.909], [1.194, 3.26, 23.556], [6.505, 5.674, 20.297], [2.943, 4.551, 23.926], [4.582, 1.057, 18.424], [8.192, 8.511, 23.551], [1.306, 9.701, 19.903], [1.195, 9.766, 21.969], [2.932, 0.507, 20.379], [8.089, 9.717, 19.791], [8.571, 7.848, 19.109], [2.941, 5.924, 22.453], [2.942, 9.801, 23.928], [9.942, 0.678, 22.452], [9.942, 4.554, 23.928], [2.942, 2.11, 23.982], [6.442, 7.36, 23.98], [2.804, 8.105, 17.554], [1.194, 4.515, 21.972], [7.651, 5.602, 15.864], [0.49, 4.026, 15.436], [3.071, 4.362, 15.402], [8.434, 2.392, 18.851], [3.39, 3.713, 18.116], [8.19, 4.516, 21.973], [8.192, 3.26, 23.555], [8.923, 1.832, 13.844], [9.942, 2.112, 23.98], [2.941, 7.36, 23.978], [4.692, 1.789, 22.165], [9.942, 7.363, 23.979], [6.392, 8.463, 20.206], [3.15, 9.527, 16.24], [2.952, 3.174, 20.421], [8.19, 9.765, 21.968], [1.376, 0.46, 18.303], [1.104, 5.399, 17.977], [0.765, 2.779, 18.97], [3.208, 6.407, 16.497], [8.192, 7.04, 22.164], [2.924, 5.75, 20.294], [9.933, 0.208, 20.317], [4.899, 9.723, 19.646], [1.006, 7.621, 16.256], [9.656, 6.19, 15.92], [9.735, 8.13, 17.374], [6.442, 0.675, 22.455], [5.676, 2.24, 13.853], [4.911, 8.229, 18.117], [9.941, 9.804, 23.921], [1.193, 8.51, 23.552], [4.692, 9.762, 21.97], [1.194, 1.792, 22.165], [6.532, 7.122, 18.674], [8.032, 4.33, 19.704], [4.693, 4.513, 21.97], [6.443, 2.11, 23.981], [6.443, 9.801, 23.926], [4.692, 8.508, 23.554], [6.494, 0.637, 20.356], [8.192, 1.791, 22.164], [2.942, 0.675, 22.456], [3.626, 6.075, 14.243], [1.192, 7.04, 22.163], [4.516, 4.474, 19.893], [9.941, 5.926, 22.456], [4.693, 3.259, 23.554], [5.084, 5.582, 18.221], [10.248, 1.802, 16.407], [6.456, 1.671, 18.259], [7.334, 1.883, 14.785], [3.064, 8.733, 19.534], [9.865, 5.148, 20.212], [1.29, 5.566, 16.143], [6.154, 3.204, 19.526], [7.723, 7.161, 14.312], [9.383, 8.899, 15.423], [10.171, 7.371, 14.196], [7.522, 7.684, 16.842], [0.851, 8.228, 18.63], [7.744, 5.285, 17.918], [1.539, 6.256, 14.158], [4.509, 4.498, 16.71], [5.575, 5.597, 15.475], [9.525, 5.512, 13.176], [9.334, 10.056, 17.954], [5.641, 3.018, 16.855], [5.546, 8.892, 15.472], [3.662, 8.024, 14.081], [9.981, 3.494, 13.86], [7.506, 1.469, 16.599], [7.963, 3.852, 14.978], [10.06, 1.4, 18.072], [7.388, 8.782, 15.173]]}, "structure_after_r2SCAN": {"cell_angstrom": [10.5, 10.5, 29.0], "elements": "O O Si O O O O O O Si Si Si Si O O Si O Si O O O Si Si O O Si O O Si O O O O Si O Si Si O O Si O O O O O O O O Si O O O Si O O O O Si Si Si Si O Si Si O O O O O Si O O Hf O O Hf O Hf Hf O O O Hf Hf O O Hf O Hf O Hf O O O Hf O Hf O O O O O Hf O O O O O O O O O O O O O O O O Hf O O Hf Hf O O O Hf O O Hf Hf O O O Hf O O Hf Hf O Hf Hf Hf O O Ta Ta O O Ta O O O Zr O O O O Ta O O O O O O Zr O O Ta Ta", "tags": "110010010100100011101110111010101001111001101001011001010110000100111010212121212121211122222212111112212222111211112111111211222211222212212122111111111111111111111111111", "positions_angstrom": [[0.666, 2.758, 12.58], [4.562, 8.547, 9.607], [0.344, 5.976, 5.945], [9.718, 9.804, 5.134], [5.26, 1.061, 11.515], [4.152, 6.838, 7.632], [7.251, 0.693, 5.018], [8.738, 3.82, 11.495], [0.529, 8.757, 7.252], [6.58, 0.263, 11.029], [0.458, 9.596, 8.624], [3.5, 6.407, 6.205], [5.383, 5.567, 11.656], [6.832, 5.11, 6.495], [0.654, 3.058, 7.677], [5.507, 4.121, 6.363], [6.839, 10.467, 9.466], [9.968, 7.998, 11.041], [7.442, 5.236, 8.816], [6.113, 8.684, 7.638], [1.61, 2.325, 10.126], [6.16, 4.166, 9.114], [8.577, 5.459, 11.733], [4.323, 5.068, 5.748], [1.07, 8.061, 11.459], [1.946, 9.4, 11.086], [4.445, 4.962, 12.808], [5.189, 3.599, 7.871], [0.502, 2.092, 8.974], [5.562, 2.706, 5.491], [6.993, 5.668, 11.883], [8.28, 10.356, 7.221], [7.095, 10.529, 14.19], [6.818, 10.139, 7.904], [4.544, 0.043, 5.102], [1.686, 1.877, 11.718], [4.478, 1.404, 12.911], [6.208, 9.268, 11.615], [9.833, 8.958, 9.688], [5.759, 1.071, 5.655], [3.595, 9.379, 7.252], [4.819, 7.076, 11.679], [6.942, 2.901, 9.753], [9.48, 6.137, 6.875], [3.149, 2.13, 12.358], [8.721, 3.647, 7.225], [3.735, 7.748, 5.243], [1.856, 9.402, 9.469], [0.486, 8.895, 5.618], [9.53, 2.211, 9.628], [9.356, 6.486, 10.713], [1.92, 6.02, 6.423], [4.563, 8.34, 8.056], [7.869, 1.186, 11.415], [1.916, 9.595, 5.173], [5.192, 4.85, 10.211], [0.292, 7.362, 5.049], [4.797, 8.577, 11.179], [3.901, 9.412, 14.885], [8.717, 0.44, 5.75], [3.476, 9.358, 5.624], [0.119, 4.393, 5.466], [10.071, 3.192, 6.46], [8.282, 2.523, 10.576], [9.642, 1.796, 5.748], [0.574, 0.648, 8.248], [3.442, 9.309, 11.661], [1.323, 0.27, 11.712], [4.01, 0.216, 13.921], [8.234, 5.179, 7.362], [9.325, 8.374, 12.476], [5.866, 0.78, 7.251], [6.093, 6.015, 22.358], [6.442, 10.299, 18.171], [4.344, 7.128, 22.067], [0.935, 4.639, 19.726], [6.092, 4.642, 23.83], [2.411, 1.99, 18.796], [0.846, 3.351, 23.458], [6.174, 5.76, 20.201], [2.595, 4.642, 23.829], [4.253, 1.117, 18.335], [7.844, 8.601, 23.454], [0.97, 9.809, 19.803], [0.847, 9.856, 21.871], [2.56, 0.618, 20.282], [7.77, 9.793, 19.703], [8.263, 7.927, 19.03], [2.593, 6.015, 22.356], [2.593, 9.892, 23.83], [9.594, 0.768, 22.354], [9.594, 4.644, 23.831], [2.594, 2.201, 23.885], [6.094, 7.451, 23.883], [2.512, 8.189, 17.469], [0.845, 4.606, 21.874], [7.414, 5.666, 15.768], [0.32, 4.073, 15.409], [2.847, 4.467, 15.295], [8.101, 2.466, 18.758], [3.081, 3.788, 17.99], [7.842, 4.606, 21.875], [7.844, 3.351, 23.458], [8.778, 1.878, 13.775], [9.594, 2.203, 23.882], [2.593, 7.45, 23.88], [4.344, 1.88, 22.068], [9.594, 7.454, 23.882], [6.079, 8.544, 20.116], [2.884, 9.59, 16.135], [2.611, 3.266, 20.302], [7.842, 9.856, 21.87], [1.042, 0.555, 18.184], [0.81, 5.548, 17.908], [0.432, 2.875, 18.836], [2.958, 6.476, 16.453], [7.843, 7.13, 22.066], [2.588, 5.834, 20.189], [9.6, 0.316, 20.215], [4.587, 9.8, 19.557], [0.754, 7.7, 16.157], [9.414, 6.254, 15.83], [9.45, 8.176, 17.31], [6.094, 0.765, 22.357], [5.539, 2.302, 13.779], [4.604, 8.298, 18.035], [9.593, 9.894, 23.824], [0.845, 8.601, 23.454], [4.344, 9.853, 21.873], [0.845, 1.882, 22.067], [6.229, 7.208, 18.577], [7.686, 4.4, 19.619], [4.345, 4.604, 21.872], [6.095, 2.201, 23.884], [6.094, 9.892, 23.829], [4.344, 8.599, 23.456], [6.16, 0.728, 20.256], [7.844, 1.882, 22.066], [2.594, 0.765, 22.358], [3.466, 6.113, 14.134], [0.844, 7.131, 22.065], [4.18, 4.566, 19.808], [9.593, 6.016, 22.358], [4.345, 3.35, 23.456], [4.791, 5.66, 18.142], [9.872, 1.896, 16.294], [6.126, 1.738, 18.188], [7.179, 1.923, 14.711], [2.745, 8.857, 19.424], [9.52, 5.211, 20.109], [1.096, 5.639, 16.078], [5.817, 3.279, 19.446], [7.446, 7.223, 14.206], [9.144, 8.95, 15.365], [10.015, 7.438, 14.161], [7.268, 7.734, 16.746], [0.549, 8.319, 18.546], [7.439, 5.348, 17.819], [1.353, 6.35, 14.098], [4.255, 4.575, 16.646], [5.328, 5.674, 15.393], [9.381, 5.555, 13.156], [9.032, 10.122, 17.861], [5.364, 3.084, 16.803], [5.36, 9.068, 15.496], [3.566, 8.063, 14.052], [9.834, 3.519, 13.832], [7.182, 1.482, 16.52], [7.768, 3.897, 14.926], [9.719, 1.483, 17.964], [7.175, 8.847, 15.065]]}, "run_times": ["melt and quench of 2 cells with the learned potential PET-MAD, 64 runs (171 atoms): 2,105 to 7,622 s each on 4 vCPUs (AMD EPYC, Intel Xeon).", "r²SCAN relaxation, 127 runs (171 atoms): 131 to 678 s each on 16 vCPUs (AMD EPYC, Intel Xeon).", "HSE06 single point, 4 runs (171 atoms): 549 to 724 s each on 16 vCPUs (AMD EPYC)."]}